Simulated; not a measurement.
{"formula": "Ce2Ni3ZnSi4", "space_group": "P-4m2", "property": "relaxed structure and formation energy", "method": {"name": "r²SCAN", "program": "dft", "known_error": "On alloys and other crystals with few anions or none in our tests, it missed measured formation enthalpies by 0.05 eV per atom and volumes by 1.5% on average. Its competing phases and elements may have used any of our builds. Put on one zero, their energies agreed within 0.13 meV per atom in nine of ten, but about one magnetic run in fifty ended in another state."}, "notes": ["A learned potential took the relaxation's first steps, and DFT finished it. No distortion of lower symmetry was looked for, except any that an order of spins or orbitals brings, so the crystal may be unstable against one.", "The hull is built from a list of measured and predicted phases of these elements, in the same method. Most of those were relaxed by a learned potential and then loosely by DFT, which in a few left the potential's cell as it was.", "In our tests the cohesive energies of 22 transition metals missed by 0.4 eV per atom on average, and a compound carries its elements' errors in proportion.", "The states at the Fermi level are averaged over about 0.1 eV.", "A label such as Ni1 counts that element's sites, in the structure's order.", "The formation energy is relative to fcc Ce, ferromagnetic fcc Ni, hcp Zn and diamond Si.", "Our list of phases has no other structure of this formula, so none was compared.", "r²SCAN leaves the 4f electron of trivalent Ce at the Fermi level, which can make an insulator a metal. A partly filled 4f shell has several states in r²SCAN, and a calculation can end in one that is up to 0.1 eV per atom above the lowest.", "The moment on Ce is the spin alone, without the orbital moment, which opposes the spin and is usually larger."], "caution": "Some of these results are doubtful; see the notes after them.", "structure": {"cell": {"a": 4.045, "c": 9.626}, "sites": [["Ce", "2g", 0, 0.5, 0.2564], ["Ni", "1a", 0, 0, 0], ["Ni", "2g", 0, 0.5, 0.6188], ["Zn", "1b", 0.5, 0.5, 0], ["Si", "1c", 0.5, 0.5, 0.5], ["Si", "1d", 0, 0, 0.5], ["Si", "2g", 0, 0.5, 0.8605]], "relaxed_in": "r²SCAN", "before_relaxation": {"source": "a calculated one from the Alexandria database", "space_group": "P-4m2", "cell": {"a": 4.047, "c": 9.667}, "sites": [["Ce", "2g", 0, 0.5, 0.2558], ["Ni", "1a", 0, 0, 0], ["Ni", "2g", 0, 0.5, 0.6194], ["Zn", "1b", 0.5, 0.5, 0], ["Si", "1c", 0.5, 0.5, 0.5], ["Si", "1d", 0, 0, 0.5], ["Si", "2g", 0, 0.5, 0.8588]]}}, "values": {"formation_energy_eV_per_atom": -0.761, "energy_above_hull_meV_per_atom": 0, "cohesive_energy_eV_per_atom": 4.97, "band_gap_eV": 0.0, "states_at_fermi_level_per_eV_per_atom": 0.68, "unenhanced_sommerfeld_coefficient_mJ_per_K2_per_mol_of_atoms": 1.61, "density_g_per_cm3": 6.69, "volume_Å3_per_atom": 15.75, "magnetic_order": "antiferromagnetic", "kind_of_order_is_decided_in_this_method": true, "net_moment_μB_per_formula_unit": 0.0, "dimensions_of_bonding": 3, "is_polar": false, "nearest_neighbours_Å": {"Ni–Si": 2.32, "Zn–Si": 2.43, "Ce–Si": 3.07}, "neighbours": {"Ce": "8 Si (4 at 3.07 and 4 at 3.10 Å), 6 Ni (4 at 3.10 and 2 at 3.19 Å) and 2 Zn at 3.19 Å", "Ni1": "4 Si at 2.43 Å, 4 Zn at 2.86 Å and 4 Ce at 3.19 Å", "Ni2": "5 Si (4 at 2.32 and 1 at 2.33 Å) and 4 Ce at 3.10 Å", "Zn": "4 Si at 2.43 Å, 4 Ni at 2.86 Å and 4 Ce at 3.19 Å", "Si1 and Si2": "4 Ni at 2.32 Å, 4 Si at 2.86 Å and 4 Ce at 3.10 Å", "Si3": "3 Ni (1 at 2.33 and 2 at 2.43 Å), 2 Zn at 2.43 Å and 4 Ce at 3.07 Å"}, "shortest_distances_of_other_pairs_Å": {"Ni–Ni": 3.66}, "lowest_mixture_of_other_formulas": [{"formula": "CeNi2Si2", "space_group": "P4/nmm", "share_of_atoms": 0.455, "formation_energy_eV_per_atom": -0.823, "structure_is_by_analogy": true}, {"formula": "CeNiSi2", "space_group": "Cmcm", "share_of_atoms": 0.255, "formation_energy_eV_per_atom": -0.845, "structure_is_from": "the Materials Project"}, {"formula": "Ce2Ni3Si5", "space_group": "Ibam", "share_of_atoms": 0.182, "formation_energy_eV_per_atom": -0.781, "structure_is_from": "the Materials Project"}, {"formula": "CeZn11", "space_group": "I4_1/amd", "share_of_atoms": 0.109, "formation_energy_eV_per_atom": -0.25, "structure_is_from": "the Materials Project"}], "energy_above_that_mixture_meV_per_atom": -2}, "notes_on_the_results": {"notes": ["The CeNi₂Si₂ in the mixture lies 16 meV per atom below a measured form, which is in space group I4/mmm (COD 1526699).", "The relaxed crystal is itself among the listed phases, one from Alexandria.", "Only some starts reach its moments, and DFT often gives such a metal moments that the real one lacks, so this one's may not be real."]}, "run_times": {"relaxation_and_ground_state": ["The learned potential PET-OMat, first guess at the structure, which DFT may not use (10 atoms): 9 s on 4 vCPUs (AMD EPYC).", "r²SCAN single point, 12 runs: from 7 s (10 atoms, 196 k-points, light settings) to 4.0 min (20 atoms, 288 k-points, spin-polarised) on 4 vCPUs, summing to 10 min.", "r²SCAN single point, 2 runs (spin-polarised, light settings): 8 s (10 atoms, 196 k-points) and 54 s (20 atoms, 108 k-points) on 16 vCPUs (Intel Xeon).", "r²SCAN relaxation, 3 runs (spin-polarised): from 46 s (10 atoms, 256 k-points, 5 steps) to 4.2 min (20 atoms, 128 k-points, 6 steps) on 4 vCPUs (Intel Xeon), summing to 5.9 min.", "r²SCAN relaxation, 2 runs (10 atoms, 256 k-points, spin-polarised): 13 s (5 steps) and 13 s (6 steps) on 16 vCPUs (AMD EPYC).", "r²SCAN single point with band energies (20 atoms, 288 k-points, bands at 143 k-points, spin-polarised): 2.1 min on 16 vCPUs (AMD EPYC).", "Together these used 2.1 vCPU-hours."]}}